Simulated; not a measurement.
{"formula": "Sr2Rh3AuSn4", "space_group": "P-4m2", "property": "relaxed structure and formation energy", "method": {"name": "r²SCAN", "program": "dft", "known_error": "On alloys and other crystals with few anions or none in our tests, it missed measured formation enthalpies by 0.05 eV per atom and volumes by 1.5% on average. Its competing phases and elements may have used any of our builds. Put on one zero, their energies agreed within 0.13 meV per atom in nine of ten, but about one magnetic run in fifty ended in another state."}, "notes": ["A learned potential took the relaxation's first steps, and DFT finished it. No distortion of lower symmetry was looked for, except any that an order of spins or orbitals brings, so the crystal may be unstable against one.", "The values with spin–orbit coupling rest on a further run, with no atom moved. All the others leave it out.", "The hull is built from a list of measured and predicted phases of these elements, in the same method. Most of those were relaxed by a learned potential and then loosely by DFT, which in a few left the potential's cell as it was.", "In our tests the cohesive energies of 22 transition metals missed by 0.4 eV per atom on average, and a compound carries its elements' errors in proportion.", "The states at the Fermi level are averaged over about 0.1 eV.", "A label such as Rh1 counts that element's sites, in the structure's order.", "The formation energy is relative to fcc Sr (ferromagnetic in r²SCAN, unlike the real metal; the moments lower that metal by about 8 meV per Sr atom), fcc Rh, fcc Au and grey Sn.", "Our list of phases has no other structure of this formula, so none was compared.", "r²SCAN puts grey tin, the reference for Sn, about 0.1 eV per atom too far below white tin, the metal (against the real difference in Mehl et al., arXiv:2010.07168). So a metal's formation energy can be about 0.1 eV too high for each Sn atom, as our fit to measured intermetallics also finds, with a wide scatter. That changes its energy above the hull only where elemental Sn is a competing phase."], "values": {"formation_energy_eV_per_atom": -0.623, "energy_above_hull_meV_per_atom": 61, "cohesive_energy_eV_per_atom": 4.26, "band_gap_eV": 0.0, "states_at_fermi_level_per_eV_per_atom": 0.57, "unenhanced_sommerfeld_coefficient_mJ_per_K2_per_mol_of_atoms": 1.33, "density_g_per_cm3": 8.37, "volume_Å3_per_atom": 22.92, "magnetic_order": "none", "formation_energy_with_spin_orbit_eV_per_atom": -0.623, "band_gap_with_spin_orbit_eV": 0.0, "states_at_fermi_level_with_spin_orbit_per_eV_per_atom": 0.57, "dimensions_of_bonding": 3, "is_polar": false, "nearest_neighbours_Å": {"Rh–Sn": 2.6, "Au–Sn": 2.71, "Sr–Rh": 3.48}, "neighbours": {"Sr": "6 Rh (2 at 3.48 and 4 at 3.58 Å), 2 Au at 3.48 Å and 8 Sn (4 at 3.52 and 4 at 3.55 Å) [1 more Sn at 3.95 Å]", "Rh1": "4 Sn at 2.71 Å, 4 Au at 3.30 Å and 4 Sr at 3.48 Å", "Rh2": "5 Sn (1 at 2.60 and 4 at 2.67 Å) and 4 Sr at 3.58 Å", "Au": "4 Sn at 2.71 Å, 4 Rh at 3.30 Å and 4 Sr at 3.48 Å", "Sn1 and Sn2": "4 Rh at 2.67 Å, 4 Sn at 3.30 Å and 4 Sr at 3.55 Å", "Sn3": "3 Rh (1 at 2.60 and 2 at 2.71 Å), 2 Au at 2.71 Å and 4 Sr at 3.52 Å [1 more Sr at 3.95 Å]"}, "lowest_mixture_of_other_formulas": [{"formula": "SrRh2Sn2", "space_group": "P4/nmm", "share_of_atoms": 0.5, "formation_energy_eV_per_atom": -0.679, "structure_is_from": "OQMD"}, {"formula": "SrRh4Sn6", "space_group": "I-42m", "share_of_atoms": 0.275, "formation_energy_eV_per_atom": -0.594, "structure_is_from": "OQMD"}, {"formula": "SrAuSn", "space_group": "Pnma", "share_of_atoms": 0.15, "formation_energy_eV_per_atom": -0.815, "structure_is_from": "the Materials Project"}, {"formula": "SrAu2", "space_group": "Imma", "share_of_atoms": 0.075, "formation_energy_eV_per_atom": -0.793, "structure_is_from": "the Materials Project"}], "energy_above_that_mixture_meV_per_atom": 61}, "structure": {"cell": {"a": 4.666, "c": 10.528}, "sites": [["Sr", "2g", 0, 0.5, 0.2455], ["Rh", "1a", 0, 0, 0], ["Rh", "2g", 0, 0.5, 0.6226], ["Au", "1b", 0.5, 0.5, 0], ["Sn", "1c", 0.5, 0.5, 0.5], ["Sn", "1d", 0, 0, 0.5], ["Sn", "2g", 0, 0.5, 0.87]], "relaxed_in": "r²SCAN", "before_relaxation": {"source": "a calculated one from the Alexandria database", "space_group": "P-4m2", "cell": {"a": 4.722, "c": 10.532}, "sites": [["Sr", "2g", 0, 0.5, 0.2449], ["Rh", "1a", 0, 0, 0], ["Rh", "2g", 0, 0.5, 0.6215], ["Au", "1b", 0.5, 0.5, 0], ["Sn", "1c", 0.5, 0.5, 0.5], ["Sn", "1d", 0, 0, 0.5], ["Sn", "2g", 0, 0.5, 0.87]]}}, "notes_on_the_results": {"notes": ["No lower state came from starting with parallel or opposed spins."]}, "run_times": {"relaxation_and_ground_state": ["The learned potential PET-MAD, first guess at the structure, which DFT may not use (10 atoms): 11 s on 4 vCPUs (Intel Xeon).", "r²SCAN single point, 6 runs (10 atoms): from 9 s (144 k-points, light settings) to 18 s (384 k-points) on 4 vCPUs (AMD EPYC), summing to 86 s.", "r²SCAN single point, 3 runs (20 atoms, 72 k-points, spin-polarised, light settings): 17 to 23 s each on 16 vCPUs (AMD EPYC), summing to 58 s.", "r²SCAN relaxation, 2 runs (10 atoms, 6 steps): 17 s (384 k-points) and 19 s (192 k-points) on 16 vCPUs (AMD EPYC).", "r²SCAN single point with band energies (10 atoms, 196 k-points, bands at 121 k-points): 13 s on 16 vCPUs (AMD EPYC).", "r²SCAN single point with density of states (10 atoms, 147 k-points, 1,176-point k-mesh for the density of states): 15 s on 16 vCPUs (AMD EPYC).", "r²SCAN+SOC single point with density of states (10 atoms, 147 k-points, 1,176-point k-mesh for the density of states): 54 s on 16 vCPUs (AMD EPYC).", "Together these used 53 vCPU-minutes."]}}